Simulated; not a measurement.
{"formula": "Cs2MnSiSe4", "space_group": "Fddd", "property": "effective masses", "method": {"name": "r²SCAN+rVV10 without spin–orbit coupling or phonons, as the bare bands' conductivity masses, averaged over each edge's carriers at 300 K", "program": "The DFT code and BoltzTraP2 26.3.1", "known_error": "We have no test on magnets or on bands as narrow as its holes', whose masses depend strongly on the functional, and whose real carriers often hop as small polarons."}, "notes": ["A carrier's mass is the harmonic mean over directions.", "The distance to the next band is the least at one k-point, among the states within 0.1 eV of the edge.", "The masses are averaged over magnetic domains.", "The moments are held in their order, which a real crystal may have lost at 300 K. Another order, even of nearly the same energy, can halve or double a heavy mass.", "The remaining notes are on the crystal's structure and ground state.", "Without a U, the gap in r²SCAN+rVV10 of a compound with moments on an open d shell can be several times too narrow.", "r²SCAN+rVV10 can choose the wrong magnetic order, or give one to a crystal that really has none."], "values": {"electron_mass_mₑ": 1.7, "electron_masses_by_direction_mₑ": {"along a": 1.2, "along b": 1.6, "along c": 3.5}, "electron_density_of_states_mass_mₑ": 1.4, "effective_density_of_conduction_states_at_300_K_per_cm3": 4.3e+19, "distance_to_the_next_conduction_band_of_its_spin_eV": 0.0, "hole_mass_mₑ": 9.6, "hole_masses_by_direction_mₑ": {"along a": 5.3, "along b": 13, "along c": 21}, "hole_density_of_states_mass_mₑ": 7.1, "effective_density_of_valence_states_at_300_K_per_cm3": 4.7e+20, "distance_to_the_next_valence_band_of_its_spin_eV": 0.03}, "structure": {"origin_choice": 2, "cell": {"a": 6.105, "b": 13.837, "c": 25.278}, "sites": [["Cs", "16g", 0.125, 0.125, 0.3025], ["Mn", "8a", 0.125, 0.125, 0.125], ["Si", "8b", 0.125, 0.125, 0.625], ["Se", "32h", 0.0957, 0.2808, 0.8232]], "relaxed_in": "r²SCAN+rVV10", "starting_structure": "a calculated one from the Alexandria database"}, "ground_state": {"method": "r²SCAN+rVV10", "program": "dft", "energy_above_hull_meV_per_atom": 14, "magnetic_order": "antiferromagnetic"}, "notes_on_the_results": {"notes": ["The magnetic cell is twice as large as the crystal's primitive cell. That folds the bands, so the next band can be the same one, brought from another wavevector."]}, "run_times": {"this_property": ["r²SCAN+rVV10 single point with band energies, 6 runs (32 atoms, 48 k-points, spin-polarised): from 68 s (bands at 1 k-point) to 12 min (bands at 320 k-points) on 16 vCPUs (Intel Xeon), summing to 36 min.", "BoltzTraP2, band interpolation and Boltzmann transport (32 atoms, 22 bands, 496 irreducible k-points): 6 s on 4 vCPUs (AMD EPYC).", "Together these used 9.7 vCPU-hours."]}}